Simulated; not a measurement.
{"formula": "Rb2PbZn2S4", "space_group": "C2/m", "property": "spin–orbit splittings at the band edges", "method": {"name": "r²SCAN with spin–orbit coupling", "program": "dft", "known_error": "In our tests on 11 semiconductors with no atom heavier than tellurium, r²SCAN's split-off energies were typically 5% under the measured ones (in Carrier and Wei, arXiv:cond-mat/0403409), while its gaps are usually too narrow, and its spin splittings have had only one test against measurement (Sakano et al., arXiv:1205.3005)."}, "notes": ["The bands, and so the gap, were made self-consistent with spin–orbit coupling, with no atom moved.", "The crystal has an inversion, which with time reversal keeps every level twofold, so no band's spins are split.", "Coordinates of k are in the reciprocal axes of the conventional cell.", "The remaining notes are on the crystal's structure and ground state.", "Without spin–orbit coupling, the gap in r²SCAN+rVV10 of a compound of Pb, Bi or Po can be far wider than the real one, as it is in PbTe and Bi₂Te₃.", "With spin–orbit coupling a gap in r²SCAN+rVV10 is usually too narrow, so it needn't be nearer the real one than the gap without."], "structure": {"cell": {"a": 15.7, "b": 4.018, "c": 7.823, "beta": 110.72}, "sites": [["Rb", "4i", 0.127, 0, 0.5342], ["Pb", "2a", 0, 0, 0], ["Zn", "4i", 0.3272, 0, 0.0263], ["S", "4i", 0.2087, 0, 0.1603], ["S", "4i", 0.4687, 0, 0.243]], "relaxed_in": "r²SCAN+rVV10", "starting_structure": "a calculated one from the Alexandria database"}, "values": {"r²SCAN_gap_without_the_coupling_eV": 1.87, "r²SCAN_gap_with_the_coupling_eV": 1.67, "valence_top_at": "near k = (1, 0.17, −0.5)", "conduction_bottom_at": "zone-boundary point k = (0, 0, 0.5)", "valence_spin_splitting_meV": 0, "valence_spin_splitting_coefficient_α_eV_Å": 0, "conduction_spin_splitting_meV": 0, "conduction_spin_splitting_coefficient_α_eV_Å": 0}, "ground_state": {"method": "r²SCAN+rVV10", "program": "dft", "energy_above_hull_meV_per_atom": 25, "magnetic_order": "none"}, "notes_on_the_results": {"notes": ["Without the coupling, neither edge is a threefold level that lies clear of the other bands, so no split-off energy is given."]}, "run_times": {"this_property": ["r²SCAN single point, 2 runs (9 atoms): 15 s (48 k-points) and 18 s (200 k-points) on 4 vCPUs (Intel Xeon).", "r²SCAN single point with band energies, 3 runs (9 atoms, 48 k-points): from 11 s (bands at 15 k-points) to 40 s (bands at 93 k-points) on 4 vCPUs (Intel Xeon), summing to 66 s.", "r²SCAN+SOC single point with band energies (9 atoms, 48 k-points, with a search for the band edges over many further k-points): 14 s on 16 vCPUs (Intel Xeon).", "Together these used 10 vCPU-minutes."]}}